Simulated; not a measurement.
{"formula": "NdCoSi3", "space_group": "I4mm", "property": "surface energy and work function", "of": {"face": "(1 0 1)", "terminations": ["Nd, with Si at 0.92 Å beneath it as cut", "Si, with Si at 0.63 Å and Co at 1.52 Å beneath it as cut"]}, "method": {"name": "r²SCAN on a slab", "program": "our DFT code", "known_error": "In our r²SCAN tests, work functions were 0.2 eV too low on average and up to 0.7 (37 faces of 16 crystals), and five elements' mean surface energies within 21% of measurement; compounds' are untested."}, "notes": ["The slab has no spin, so any moment that Co would take up at the face is left out.", "The surface stress is rough: in our test on one face of a metal, it went from 0.8 to 1.9 N/m with the mesh and the thickness.", "The cut breaks 28.0 Nd–Si (3.00 to 3.20 Å), 9.3 Nd–Co (3.28 Å), 4.7 Co–Si (2.27 Å) and 4.7 Si–Si (2.60 Å) bonds per nm², for the two new faces together.", "The slab's two sides differ, so its energy and stress are their means, and any pair of numbers is in the order of the terminations.", "The slab is bare and stoichiometric. A learned potential (PET-OMat) chose its cut and starting positions, from which r²SCAN relaxed it, with its middle held. A reconstruction may have been missed, and no other thickness was tried.", "The remaining notes are on the crystal's structure and ground state.", "Nd is calculated as trivalent, with its 4f electrons held in the core, so their moment and levels are left out. Its PAW file is pslibrary's, regenerated with an added f projector that was set by agreement with VASP."], "values": {"mean_surface_energy_J_per_m2": 1.49, "work_function_eV": [2.2, 4.78], "mean_tensile_surface_stress_averaged_over_directions_N_per_m": 1.8, "outer_atoms_move_out_from_slab_middle_A": [{"Nd": -0.18}, {"Si": -0.15}]}, "structure": {"cell": {"a": 4.117, "c": 9.574}, "sites": [["Nd", "2a", 0, 0, 0], ["Co", "2a", 0, 0, 0.3427], ["Si", "2a", 0, 0, 0.5776], ["Si", "4b", 0, 0.5, 0.2436]], "relaxed_in": "r²SCAN", "starting_structure": "a calculated one from the Materials Project", "slab": {"atoms": 20, "thickness_A": 15.1, "surface_cell": {"a": 4.12, "b": 5.6, "gamma": 111.6}}}, "ground_state": {"method": "r²SCAN", "program": "our DFT code", "energy_above_hull_meV_per_atom": 0, "magnetic_order_without_4f_moments": "none"}, "notes_on_the_results": {"notes": ["Another cut of this face gives 1.46 J/m², as the mean of its two sides."]}, "run_times": {"this_property": ["The learned potential PET-OMat, first guess at the structure, which DFT may not use (5 atoms): 6 s on 4 vCPUs (Intel Xeon).", "The learned potential PET-OMat, screening and relaxations of candidate slabs, 3 runs (at most 112 atoms): from 39 s (1 face) to 3.2 min (12 faces) on 16 vCPUs (AMD EPYC), summing to 4.6 min.", "Our DFT code, r²SCAN relaxation in a fixed cell, 4 runs (cell with vacuum): from 13 s (15 atoms, 81 k-points, 5 steps) to 85 s (40 atoms, 35 k-points, 5 steps) on 16 vCPUs (AMD EPYC), summing to 3.0 min.", "Our DFT code, r²SCAN single point, 5 runs: from 32 s (5 atoms, 2,688 k-points) to 97 s (40 atoms, 70 k-points, cell with vacuum) on 16 vCPUs (AMD EPYC), summing to 4.5 min.", "Our DFT code, r²SCAN single point, 3 runs: from 23 s (5 atoms, 14×14×14 k-mesh) to 82 s (5 atoms, 3,528 k-points) on 4 vCPUs (AMD EPYC), summing to 2.6 min.", "Together these used 3.4 vCPU-hours.", "These runs were for 4 cuts of its faces together."]}}